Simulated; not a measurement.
{"formula": "Y3Au3Sb4", "space_group": "I-43d", "property": "point defect", "of": {"defect": "interstitial H"}, "method": {"name": "HSE06 supercell at one k-point, with the atoms held where r²SCAN left them after a search in PBEsol, and corrected for its size", "program": "VASP 6.6.1, with our DFT code for the band gap and the permittivities, and pydefect 0.10.1 for the correction", "known_error": "Hydrogen's levels were 0.09 eV from measured ones on average in eight semiconductors."}, "notes": ["Charges from +1 to −1 were calculated, in a supercell of 60 atoms whose images lie 9.9 Å apart. There, at one mean-value k-point, away from Γ, VASP relaxed eleven defect structures with PBEsol, and then, with r²SCAN, the best at each charge that the defect held. A relaxation stops, often at its first step in the second functional, once it is predicted to gain under 4 meV more in the first or 8 meV in the second, and that gain is counted. One that runs out of steps may have up to 50 meV left. The size correction (after Kumagai and Oba) uses a static permittivity of 31.", "Only its likeliest places were calculated, so a lower one may have been missed. Only the nearest neighbours are listed, so longer bonds may be left out.", "A shallow level's depth isn't the hybrid's own, since the model takes its mass and permittivity from the study in r²SCAN."], "caution": "The crystal's structure or ground state is in some doubt; see the notes after the results.", "values": {"host_band_gap_eV": 0.97, "stable_charges": [1, 0], "transition_levels": [{"charges": "+1/0", "above_valence_band_eV": 0.97, "below_conduction_band_eV": 0.0, "kind": "shallow donor"}]}, "structure": {"cell": {"a": 9.908}, "sites": [["Y", "12a", 0.375, 0, 0.25], ["Au", "12b", 0.875, 0, 0.25], ["Sb", "16c", 0.0867, 0.0867, 0.0867]], "relaxed_in": "r²SCAN", "starting_structure": "a measured one from the Crystallography Open Database"}, "ground_state": {"method": "r²SCAN", "program": "our DFT code", "energy_above_hull_meV_per_atom": 0, "magnetic_order": "none"}, "notes_on_the_results": {"notes": ["VASP then ran HSE06 on three of the defect's structures and on the perfect cell, with the atoms held. Those are the states that were stable in r²SCAN or might become so, and the hybrid hasn't tested any other charge. The valence-band top is the perfect cell's highest level, moved by r²SCAN's step from its k-point to the true top, and the gap of 1.0 eV is HSE06's by our DFT code. These values leave out spin–orbit coupling, which narrows the ground state's gap by 0.07 eV.", "As the Fermi level rises through the gap, the defect's charge goes from +1 to 0. (+1/0) is shallow: no deeper state of its electron was found, and a hydrogen-like model with a calculated band mass of 0.33 free-electron masses binds it by under 0.01 eV. No negative state was found to be stable in the gap (though the crossing (+1/−1) lies only 0.12 eV inside the conduction band).", "Counting from the valence-band top, the study from r²SCAN's energies, in the same gap, has (+1/0) shallow, under 0.01 eV from the conduction-band bottom by a hydrogen-like model.", "At a charge of +1, it has 1 Sb at 1.81 Å.", "The remaining notes are on the crystal's structure and ground state.", "Without spin–orbit coupling, a narrow gap in r²SCAN of a compound of Sb, Te, Hg or Tl can be too wide as well as too narrow."]}, "run_times": {"this_property": ["Our DFT code, r²SCAN single point (20 atoms, 3×3×3 k-mesh): 10 s on 4 vCPUs (AMD EPYC).", "Our DFT code, HSE06 single point with band energies (20 atoms, 32 k-points, bands at 1 k-point): 2.7 min on 16 vCPUs (AMD EPYC).", "Our DFT code, r²SCAN single point with band energies (20 atoms, 32 k-points, bands at 4 k-points): 15 s on 4 vCPUs (AMD EPYC).", "Our DFT code, r²SCAN DFPT Γ-point phonons, permittivity and Born charges with their ground state (20 atoms, 4×4×4 k-mesh, further k-points of its own for the field's response): 4.9 min on 16 vCPUs (AMD EPYC).", "pydefect, finite-size charge corrections, 13 runs: 2 to 3 s each on 4 vCPUs (AMD EPYC), summing to 37 s.", "Its runs, timed or not, include those on the perfect crystal, and the semilocal search for the defect's structures."]}}